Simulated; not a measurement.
{"formula": "Cs4OIBr", "space_group": "P2_1/m", "property": "relaxed structure and formation energy", "method": {"name": "r²SCAN+rVV10", "program": "dft"}, "notes": ["A learned potential took the relaxation's first steps, and DFT finished it. No distortion of lower symmetry was looked for, except any that an order of spins or orbitals brings, so the crystal may be unstable against one.", "The values with spin–orbit coupling rest on a further run, with no atom moved. All the others leave it out.", "The hull is built from a list of measured and predicted phases of these elements, in the same method. Most of those were relaxed by a learned potential and then loosely by DFT, which in a few left the potential's cell as it was.", "A label such as Cs1 counts that element's sites, in the structure's order.", "The formation energy is relative to bcc Cs, O₂ molecules, solid I₂ and solid Br₂.", "Our list of phases has no other structure of this formula, so none was compared.", "The gap in r²SCAN+rVV10 is typically 20 to 30% too narrow, by our tests."], "caution": "Some of these results are doubtful; see the notes after them.", "values": {"formation_energy_eV_per_atom": -1.584, "energy_above_hull_meV_per_atom": 78, "cohesive_energy_eV_per_atom": 2.86, "band_gap_eV": 2.18, "gap_is_direct": false, "least_direct_gap_eV": 2.2, "density_g_per_cm3": 4.21, "volume_Å3_per_atom": 42.5, "magnetic_order": "none", "formation_energy_with_spin_orbit_eV_per_atom": -1.581, "band_gap_with_spin_orbit_eV": 2.18, "least_direct_gap_with_spin_orbit_eV": 2.19, "dimensions_of_bonding": 3, "is_polar": false, "nearest_neighbours_Å": {"Cs–O": 2.56, "Cs–Br": 3.61, "Cs–I": 3.94}, "neighbours": {"Cs1": "1 O at 2.65 Å, 4 Br (1 at 3.61, 1 at 3.76 and 2 at 4.11 Å) and 1 I at 3.97 Å", "Cs2": "1 O at 2.56 Å, 1 Br at 3.71 Å, 4 I (2 at 3.99, 1 at 4.29 and 1 at 4.45 Å) and 4 Cs at 4.22 Å", "Cs3": "1 O at 2.57 Å, 2 Br at 3.71 and 3.72 Å, 7 Cs at 3.88 to 4.50 Å and 3 I (1 at 3.94, 1 at 4.13 and 1 at 4.64 Å)", "O": "4 Cs (1 at 2.56, 2 at 2.57 and 1 at 2.65 Å)", "I": "11 Cs at 3.94 to 4.64 Å", "Br": "9 Cs at 3.61 to 4.11 Å"}, "lowest_mixture_of_other_formulas": [{"formula": "Cs3OI", "space_group": "P6_3/mmc", "share_of_atoms": 0.714, "formation_energy_eV_per_atom": -1.504, "structure_is_from": "the Materials Project"}, {"formula": "CsBr", "space_group": "Pm-3m", "share_of_atoms": 0.286, "formation_energy_eV_per_atom": -2.06, "structure_is_from": "the Materials Project"}], "energy_above_that_mixture_meV_per_atom": 78}, "structure": {"cell": {"a": 7.207, "b": 7.861, "c": 11.504, "beta": 114.08}, "sites": [["Cs", "2e", 0.1356, 0.25, 0.4584], ["Cs", "2e", 0.1257, 0.25, 0.8521], ["Cs", "4f", 0.5677, -0.0035, 0.7636], ["O", "2e", 0.3217, 0.25, 0.7098], ["I", "2e", 0.7919, 0.25, 0.0874], ["Br", "2e", 0.6951, 0.25, 0.5334]], "relaxed_in": "r²SCAN+rVV10", "before_relaxation": {"source": "a calculated one from the Alexandria database", "space_group": "P2_1/m", "cell": {"a": 8.644, "b": 8.147, "c": 10.779, "beta": 108.15}, "sites": [["Cs", "2e", 0.082, 0.25, 0.4364], ["Cs", "2e", 0.0935, 0.25, 0.8513], ["Cs", "4f", 0.4788, 0.0074, 0.7357], ["O", "2e", 0.2668, 0.25, 0.6834], ["I", "2e", 0.7622, 0.25, 0.0585], ["Br", "2e", 0.7275, 0.25, 0.5603]]}}, "notes_on_the_results": {"notes": ["The crystal's relaxation moved far from the starting structure.", "No moments survive from a start with parallel spins.", "The band gap is indirect, from a point near k = (0.13, 0.44, −0.02) to Γ. The least direct gap lies at Γ. Here k is in the reciprocal axes of the conventional cell."], "on_the_method": {"known_error": "On compounds with a large volume per atom in our tests, it missed measured formation enthalpies by 0.06 eV per atom and volumes by 1.7% on average. Its competing phases and elements may have used any of our builds. Put on one zero, their energies agreed within 0.13 meV per atom in nine of ten, but about one magnetic run in fifty ended in another state."}}, "run_times": {"relaxation_and_ground_state": ["The learned potential PET-MAD, first guess at the structure, which DFT may not use (14 atoms): 18 s on 4 vCPUs (Intel Xeon).", "r²SCAN+rVV10 single point (14 atoms, 18 k-points, spin-polarised): 5 s on 16 vCPUs (AMD EPYC).", "r²SCAN+rVV10 single point (14 atoms, 12 k-points): 19 s on 4 vCPUs (Intel Xeon).", "r²SCAN+rVV10 relaxation, 3 runs (14 atoms): from 6 s (24 k-points, 2 steps) to 25 s (18 k-points, 11 steps) on 16 vCPUs (Intel Xeon), summing to 41 s.", "r²SCAN+rVV10 single point with band energies, 2 runs (14 atoms, 24 k-points): 15 s (bands at 69 k-points) and 16 s (bands at 23 k-points) on 16 vCPUs (Intel Xeon).", "r²SCAN+rVV10+SOC single point with band energies (14 atoms, 12 k-points, bands at 14 k-points): 10 s on 16 vCPUs (AMD EPYC).", "Together these used 26 vCPU-minutes."]}}